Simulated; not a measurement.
{"formula": "La5Pd2O12", "space_group": "C2/m", "property": "magnetic moments under pressure", "method": {"name": "r²SCAN, from cells of slightly less and more volume with the shape and atoms relaxed, at 0 K", "program": "dft", "known_error": "In our tests of r²SCAN on three strongly magnetic metals, the net moment's fall with pressure was within 12% of the measured one in two of them, but three times too small in YFe₂, and in 29 crystals whose d ln m/d ln V was 1 or more, another meta-GGA found no magnetic order in half, and typically differed by a factor of two in the rest."}, "notes": ["The remaining notes are on the crystal's structure and ground state.", "Without a U, r²SCAN can turn an insulating oxide or halide with moments into a metal.", "r²SCAN can give a metal moments that are too large, or that the real one lacks, and can choose the wrong order."], "values": {"log_moment_slope_with_log_volume": 0.21, "hydrostatic_bulk_modulus_GPa": 134}, "structure": {"cell": {"a": 12.972, "b": 6.096, "c": 7.704, "beta": 107.12}, "sites": [["La", "2a", 0, 0, 0], ["La", "4i", 0.305, 0, 0.6628], ["La", "4i", 0.3068, 0, 0.1433], ["Pd", "4h", 0, 0.2457, 0.5], ["O", "4i", 0.0001, 0, 0.669], ["O", "4i", 0.499, 0, 0.6701], ["O", "8j", 0.1536, 0.2477, 0.0773], ["O", "8j", 0.1599, 0.261, 0.5794]], "relaxed_in": "r²SCAN", "starting_structure": "a guess, made by putting other elements into another crystal's structure, and relaxing or resizing it with learned potentials"}, "ground_state": {"method": "r²SCAN", "program": "dft", "energy_above_hull_meV_per_atom": 0, "magnetic_order": "ferromagnetic"}, "notes_on_the_results": {"notes": ["With 2% less and more volume (steps of 0.02 in ln V), and the shape and atoms relaxed, in the same magnetic order, the pressure changes by +2.79 and −2.56 GPa, which is a bulk modulus of 134 GPa. Each 1% of volume changes a by 0.25%, b by 0.31% and c by 0.45%, and the angles too.", "The integral of the spin density's size, which is 0.06 μB per atom, changes by −0.43% when squeezed and by +0.40% when stretched, so d ln m/d ln V is 0.21. The net moment changes by −0.001 and 0.000 μB per formula unit."]}, "run_times": {"this_property": ["r²SCAN relaxation in a fixed cell, 7 runs (19 atoms, 300 k-points, spin-polarised): from 54 s (2 steps) to 1.8 min (5 steps) on 16 vCPUs (AMD EPYC), summing to 9.5 min."]}}